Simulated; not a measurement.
{"formula": "Ni2IrSn4", "space_group": "C2/m", "property": "plasma frequency and Fermi velocity", "method": {"name": "r²SCAN", "program": "The DFT code and BoltzTraP2 26.3.1", "known_error": "In our tests on 28 metals, its plasma frequencies missed the measured ones by 13% in the median and were mostly too high, most of all in the magnets Fe and FeSn, at 1.7 and 2.6 times the measured."}, "notes": ["BoltzTraP2 interpolated the bands from 1326 irreducible k-points. The sums over the Fermi surface are at 300 K, without spin–orbit coupling. The plasma frequency is Drude's, unscreened. All electrons are taken to have one mean free path λ, which isn't calculated. Correlations that make electrons heavier are left out."], "values": {"plasma_frequency_eV": 4.82, "rms_fermi_velocity_1e5_m_per_s": 6.01, "resistivity_times_mean_free_path_1e-16_ohm_m2": 13.3, "lowest_plasma_frequency_eV": 3.35, "highest_plasma_frequency_eV": 5.79, "resistivity_times_mean_free_path_along_best_axis_1e-16_ohm_m2": 9.59, "resistivity_times_mean_free_path_along_worst_axis_1e-16_ohm_m2": 25.6}, "structure": {"cell": {"a": 12.42, "b": 4.092, "c": 5.299, "beta": 105.16}, "sites": [["Ni", "4i", 0.2195, 0, 0.3372], ["Ir", "2a", 0, 0, 0], ["Sn", "4i", 0.1758, 0, 0.8127], ["Sn", "4i", 0.4251, 0, 0.6764]], "relaxed_in": "r²SCAN", "starting_structure": "a calculated one from the Alexandria database"}, "ground_state": {"method": "r²SCAN", "program": "dft", "energy_above_hull_meV_per_atom": 44, "magnetic_order": "none"}, "notes_on_the_results": {"notes": ["The plasma frequency is 5.79 eV along b, 5.00 at 21° from c and 3.35 at 11° from [101], with a root mean square of 4.82. On their own k-mesh, these sums have 0.46 states per eV and atom at the Fermi level.", "The resistivity times λ is 9.59 × 10⁻¹⁶ Ω m² along b, 12.1 at 21° from c and 25.6 at 12° from [101], with a harmonic mean of 13.3."]}, "run_times": {"this_property": ["r²SCAN single point with band energies, 5 runs (7 atoms, 384 k-points): from 8 s (bands at 165 k-points) to 19 s (bands at 1,326 k-points) on 16 vCPUs (AMD EPYC), summing to 70 s.", "BoltzTraP2, band interpolation and Boltzmann transport, 3 runs (7 atoms, 5 bands): from 6 s (165 irreducible k-points) to 10 s (1,326 irreducible k-points) on 4 vCPUs (AMD EPYC), summing to 23 s.", "Together these used 20 vCPU-minutes."]}}